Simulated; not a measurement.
{"material": "Fm-3m Co(111) on Pm-3m MgAu(110)", "family": "joints between two conductors", "design": {"substrate": "MgAu", "film": "Co Fm-3m", "fit": 1}, "method": "One abrupt interface between two stoichiometric slabs in vacuum, at 0 K, with the film strained to the substrate. Indices are on the axes of each space group's standard setting. Each crystal was relaxed beforehand in r²SCAN+rVV10 in VASP. The learned potential PET-MAD ranked its faces and endings, and with D3 chose the arrangement, and but for magnetic metals and some other magnets set the film's thinning and inner displacements and each slab's far face, which DFT holds as they are. r²SCAN+rVV10 in our DFT code (PAW, 480 eV, dipole correction) relaxed up to 6 Å on each side of the interface, and the same atoms of each slab alone, for up to three pairs of endings. The values are those of the pair with the highest work of separation less the cost of its two cuts, which is the potential's less what the bare slabs gain in DFT.", "check_against_measurements": {"summary": "The works were compared with published values for 30 pairs. The 6 pairs of solid elements, whose values rest on estimated surface energies, were 0.27 J/m² off (root mean square), but the 24 of a metal on a carbide, nitride or boride, mostly measured as liquid drops and then raised by 28% (the median by which the solid metals' calculated surface energies exceed their liquids' measured surface tensions), were 1.3 J/m² too high on average, and their differences hardly beat predicting none (1.15 against 1.26 J/m²). The work functions of 41 faces, nearly all of elements, were 0.31 eV off, and 0.11 eV too low on average. Works between other compounds, and the distance, are unchecked. About a fifth of the library was added after this comparison: most of its magnets, ordered alloys and semimetals, every crystal of over 24 atoms, and those with Pr, Nd or a noble gas.", "properties": {"work of separation": {"bar": "missed, with an error in a change of 1.18 J/m², against a bar of 0.45 and 1.44 for predicting no change", "least_change_taken_as_resolved": "1.45 J/m²"}, "contact potential": {"bar": "missed, with an error in a change of 0.41 eV, against a bar of 0.30 and 0.82 for predicting no change", "least_change_taken_as_resolved": "0.45 eV"}}}, "warnings": ["Nothing tests how far the two crystals would react in time, or whether this interface could be grown. Other faces, endings or oxygen contents can give very different values."], "substrate": {"formula": "MgAu", "space_group": "Pm-3m", "lattice_lengths_A": [3.253, 3.253, 3.253], "face": "(110)", "cells_in_the_ending": 1, "outer_planes_before_relaxing": "MgAu, MgAu at 2.3 Å", "on_the_relaxed_bare_face": "each element's outermost atom lies at a depth of 0.0 Å for Mg and 0.2 Å for Au", "bare_work_function_eV": 4.18}, "film": {"formula": "Co", "space_group": "Fm-3m", "lattice_lengths_A": [3.502, 3.502, 3.502], "face": "(111)", "cells_in_the_ending": 1, "outer_planes_before_relaxing": "Co, Co at 2.0 Å", "note": "The lattice lengths are the unstrained crystal's, and the bare levels the strained film's.", "bare_work_function_eV": 5.09}, "fit": "11 cells of Co(111) on 4 of MgAu(110), with [2-31] along [001], in 59.9 Å² and 106 atoms; the film is strained by +4.5% and −2.0% in the plane and −1.4% along its normal", "values": {"work_of_separation_J_per_m2": 2.77, "shortest_distance_across_A": 2.52, "contact_potential_eV": 0.91}, "standard_errors": {}, "definitions": {"work_of_separation_J_per_m2": "The energy to part the interface into two relaxed slabs, with the film still strained.", "shortest_distance_across_A": "The shortest distance between an atom of the substrate and one of the film.", "contact_potential_eV": "The film's work function less the substrate's, on the bare faces that join."}, "search": ["the learned potential PET-MAD, with D3's dispersion, relaxed 32 placings, and has a work of separation of 3.40 J/m² for this one", "MgAu ends, before relaxing and in one cell of its face, in MgAu, MgAu at 2.3 Å", "the potential has no spin, and was given Ni in place of Co", "in the search, ferromagnetic Co kept its bulk's structure throughout"], "other_endings": [], "bonding": "shortest distance across 2.52 Å (Co–Mg, the film's atom first); contacts within 1.17 times their covalent radii and 0.7 Å of both atoms' shortest: Co–Mg 18.4 per nm² at 2.52–3.07 Å, Co–Au 16.7 per nm² at 2.53–2.88 Å", "structure": {"cell_A": [[6.507, 0.0, 0.0], [0.0, 9.202, 0.0], [0.0, 0.0, 34.56]], "symbols": "Mg Au Mg Au Mg Au Mg Au Mg Au Mg Au Mg Au Mg Au Mg Au Mg Au Mg Au Mg Au Mg Au Mg Au Mg Au Mg Au Mg Au Mg Au Mg Au Mg Au Co Co Co Co Co Co Co Co Co Co Co Co Co Co Co Co Co Co Co Co Co Co Co Co Co Co Co Co Co Co Co Co Co Co Co Co Co Co Co Co Co Co Co Co Co Co Co Co Co Co Co Co Co Co Co Co Co Co Co Co Co Co Co Co Co Co", "substrate_atoms": 40, "positions_from_the_learned_potential_A": [[6.51, 9.2, 6.56], [1.63, 2.3, 6.72], [6.5, 2.3, 8.92], [1.62, 9.2, 8.92], [0.0, 0.0, 11.21], [1.63, 2.3, 11.21], [0.01, 2.29, 13.49], [1.64, 0.0, 13.54], [6.34, 9.08, 15.77], [1.51, 2.3, 15.79], [6.51, 4.6, 6.56], [1.63, 6.9, 6.72], [6.5, 6.9, 8.92], [1.62, 4.6, 8.92], [0.0, 4.6, 11.21], [1.63, 6.9, 11.21], [6.51, 6.89, 13.54], [1.65, 4.58, 13.48], [0.19, 4.72, 15.78], [1.75, 7.13, 15.72], [3.25, 9.2, 6.56], [4.88, 2.3, 6.72], [3.25, 2.3, 8.92], [4.88, 9.2, 8.92], [3.25, 0.0, 11.21], [4.88, 2.3, 11.21], [3.26, 2.29, 13.55], [4.85, 9.2, 13.47], [3.28, 0.15, 15.85], [5.02, 2.28, 15.78], [3.25, 4.6, 6.56], [4.88, 6.9, 6.72], [3.25, 6.9, 8.92], [4.88, 4.6, 8.92], [3.25, 4.6, 11.21], [4.88, 6.9, 11.21], [3.25, 6.89, 13.46], [4.88, 4.58, 13.54], [3.25, 4.41, 15.85], [4.73, 6.67, 15.71], [2.76, 2.81, 28.0], [3.74, 1.69, 26.01], [2.36, 1.41, 24.01], [2.76, 2.81, 22.02], [3.74, 1.69, 20.03], [2.36, 1.41, 18.03], [4.53, 4.48, 28.0], [5.52, 3.36, 26.01], [4.14, 3.08, 24.01], [4.53, 4.48, 22.02], [5.52, 3.36, 20.03], [4.14, 3.08, 18.03], [0.39, 3.64, 28.0], [1.38, 2.53, 26.01], [6.5, 2.25, 24.01], [0.39, 3.64, 22.02], [1.38, 2.53, 20.03], [6.5, 2.25, 18.03], [3.94, 6.99, 28.0], [4.93, 5.87, 26.01], [3.55, 5.59, 24.01], [3.94, 6.99, 22.02], [4.93, 5.87, 20.03], [3.55, 5.59, 18.03], [6.31, 6.15, 28.0], [0.79, 5.04, 26.01], [5.91, 4.76, 24.01], [6.31, 6.15, 22.02], [0.79, 5.04, 20.03], [5.91, 4.76, 18.03], [2.17, 5.31, 28.0], [3.15, 4.2, 26.01], [1.77, 3.92, 24.01], [2.17, 5.31, 22.02], [3.15, 4.2, 20.03], [1.77, 3.92, 18.03], [3.35, 0.3, 28.0], [4.34, 8.38, 26.01], [2.96, 8.1, 24.01], [3.35, 0.3, 22.02], [4.34, 8.38, 20.03], [2.96, 8.1, 18.03], [5.72, 8.66, 28.0], [0.2, 7.55, 26.01], [5.32, 7.27, 24.01], [5.72, 8.66, 22.02], [0.2, 7.55, 20.03], [5.32, 7.27, 18.03], [1.58, 7.82, 28.0], [2.56, 6.71, 26.01], [1.18, 6.43, 24.01], [1.58, 7.82, 22.02], [2.56, 6.71, 20.03], [1.18, 6.43, 18.03], [5.12, 1.97, 28.0], [6.11, 0.85, 26.01], [4.73, 0.57, 24.01], [5.12, 1.97, 22.02], [6.11, 0.85, 20.03], [4.73, 0.57, 18.03], [0.98, 1.13, 28.0], [1.97, 0.02, 26.01], [0.59, 8.94, 24.01], [0.98, 1.13, 22.02], [1.97, 0.02, 20.03], [0.59, 8.94, 18.03]], "relaxed_positions_A": [[6.51, 9.2, 6.56], [1.63, 2.3, 6.72], [6.5, 2.3, 8.92], [1.62, 9.2, 8.92], [0.0, 0.0, 11.21], [1.63, 2.3, 11.21], [-0.0, 2.29, 13.5], [1.62, -0.0, 13.56], [6.39, 9.14, 15.79], [1.58, 2.31, 15.77], [6.51, 4.6, 6.56], [1.63, 6.9, 6.72], [6.5, 6.9, 8.92], [1.62, 4.6, 8.92], [0.0, 4.6, 11.21], [1.63, 6.9, 11.21], [6.5, 6.89, 13.54], [1.63, 4.59, 13.5], [0.1, 4.65, 15.79], [1.72, 7.05, 15.76], [3.25, 9.2, 6.56], [4.88, 2.3, 6.72], [3.25, 2.3, 8.92], [4.88, 9.2, 8.92], [3.25, 0.0, 11.21], [4.88, 2.3, 11.21], [3.25, 2.29, 13.51], [4.87, 9.19, 13.5], [3.26, 0.08, 15.8], [4.92, 2.27, 15.76], [3.25, 4.6, 6.56], [4.88, 6.9, 6.72], [3.25, 6.9, 8.92], [4.88, 4.6, 8.92], [3.25, 4.6, 11.21], [4.88, 6.9, 11.21], [3.25, 6.89, 13.48], [4.88, 4.58, 13.55], [3.24, 4.49, 15.79], [4.77, 6.72, 15.75], [2.89, 2.77, 28.06], [3.88, 1.65, 26.07], [2.5, 1.37, 24.08], [2.82, 2.79, 22.06], [3.75, 1.69, 20.05], [2.33, 1.39, 18.1], [4.67, 4.44, 28.06], [5.65, 3.33, 26.07], [4.27, 3.05, 24.08], [4.6, 4.45, 22.06], [5.52, 3.34, 20.04], [4.05, 3.12, 18.07], [0.53, 3.6, 28.06], [1.51, 2.49, 26.07], [6.64, 2.21, 24.08], [0.46, 3.61, 22.07], [1.38, 2.53, 20.03], [6.46, 2.26, 18.0], [4.07, 6.95, 28.06], [5.06, 5.84, 26.07], [3.68, 5.56, 24.08], [4.0, 6.98, 22.08], [4.9, 5.91, 20.09], [3.47, 5.68, 18.09], [6.44, 6.11, 28.06], [0.92, 5.0, 26.07], [6.05, 4.72, 24.08], [6.37, 6.13, 22.08], [0.77, 5.02, 20.08], [5.75, 4.82, 18.16], [2.3, 5.28, 28.06], [3.29, 4.16, 26.07], [1.91, 3.88, 24.08], [2.23, 5.29, 22.07], [3.15, 4.21, 20.04], [1.7, 3.95, 18.05], [3.48, 0.26, 28.06], [4.47, 8.34, 26.07], [3.09, 8.07, 24.08], [3.42, 0.28, 22.08], [4.33, 8.4, 20.07], [2.91, 8.08, 18.1], [5.85, 8.62, 28.06], [0.33, 7.51, 26.07], [5.46, 7.23, 24.08], [5.78, 8.65, 22.07], [0.2, 7.54, 20.1], [5.31, 7.37, 18.13], [1.71, 7.79, 28.06], [2.69, 6.67, 26.07], [1.31, 6.39, 24.08], [1.64, 7.81, 22.09], [2.53, 6.71, 20.08], [1.07, 6.38, 18.12], [5.26, 1.93, 28.06], [6.24, 0.82, 26.07], [4.86, 0.54, 24.08], [5.19, 1.95, 22.07], [6.11, 0.86, 20.04], [4.71, 0.6, 18.05], [1.12, 1.09, 28.06], [2.1, -0.02, 26.07], [0.72, 8.9, 24.08], [1.04, 1.12, 22.07], [2.0, 0.02, 20.09], [0.64, 8.9, 18.18]], "largest_force_eV_per_A": 0.047}, "run_times": ["structure search with the learned potential PET-MAD and D3 (106 atoms): 77 s on 16 vCPUs (AMD EPYC).", "r²SCAN+rVV10 relaxation of a slab in our DFT code, 3 runs (40 to 106 atoms): 73 to 1,382 s each on 16 vCPUs (Intel Xeon).", "r²SCAN+rVV10 single point of a slab in our DFT code (106 atoms): 495 s on 60 vCPUs (AMD EPYC).", "r²SCAN+rVV10 single point of a slab in our DFT code, 2 runs (40 to 66 atoms): 96 to 160 s each on 16 vCPUs (Intel Xeon).", "r²SCAN+rVV10 single point of a slab in our DFT code, with no result as it stopped with an error, 2 runs: 661 to 1,047 s each on 16 vCPUs (Intel Xeon)."]}